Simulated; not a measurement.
{"film": "amorphous In–Ga–Zn oxide (In:Ga:Zn = 10:1:1)", "defect": "one added H", "series": "Added H atoms in amorphous In–Ga–Zn oxide (In:Ga:Zn = 10:1:1), from site to site", "method": "Plane-wave PAW DFT in our DFT code, at the one k-point (¼, ¼, ¼) and at the film's own fixed lattice. r²SCAN found the structures, with the middle of a smooth cutoff at 330 eV in the searches and then at 540 eV. HSE06, DD-PBE0 and HISS are single points at those structures, at 510 eV. DD-PBE0 has 1/ε∞ = 0.25 of exact exchange, by the film's calculated ε∞, and HISS is a double range-separated hybrid. An even number of electrons was relaxed without spin, and then tested for a lower magnetic state in r²SCAN, but in the hybrids only at saddles with a narrow gap. \"HSE06, relaxed\" is no single point, but has each structure converged again in HSE06. At each charge DFT relaxed starting structures about the site, and for a full shell that stayed there a learned potential proposed more. The lowest form at the site was taken, which needn't be the lowest in the cell. Where hops were searched, it then settled, step by step, into any lower minimum that it reaches with its electrons kept, either over less than 0.2 eV or, if that minimum is no hop away, by a way no higher than its lowest hop. Values are for the settled form unless they say otherwise. H was searched throughout one sphere, of radius 3.5 Å about an O, so its forms lie at different places. At +1 it's a hydroxyl. At −1 it was searched as H⁻ on metal, and separately as a hydroxyl beside two electrons that metals trap within 4.2 Å of the H, and a level takes the lower of those in each method unless it says otherwise. That second search mostly began by drawing two metals together as the O between them made way. It had no learned potential, hops or settling, so how fast its form arises is unknown, and charge 0 wasn't started from it. A formation energy has the Fermi level at the conduction edge, counts O from ½O₂ and H from ½H₂ at rest, and has Kumagai and Oba's correction for a charge's images. A level (q/q′) is the Fermi level at which those charges tie. Levels are counted from the same method's conduction edge in the perfect cell, with its atoms at rest, so a negative one is in the gap and a positive one in the band. That edge is at Γ, from a 2×2×2 mesh. Electrons that spread over more than a quarter of the atoms are the band's, and give no value. Atoms' shares and charges, lengths and harmonic wavenumbers are r²SCAN's. A free energy adds the ideal gas and three modes for each atom that comes or goes, and no other change in the film's vibrations or edges. To see whether the glass itself had relaxed, each full shell's form was undone, with any missing O put back in the best of up to 25 holes. A form one hop away wasn't, and may include such a gain. It's the end of one of the lowest few hops, and others may end lower. In, Ga and Zn count as bonded to O within 2.65, 2.35 and 2.5 Å, and to H within 2.45, 2.2 and 2.25. A bond to O is broken or made if it passes that by 0.15 Å on both sides. Coordinates are in Å from the O, the vacant site, the H or the middle of two H.", "film's_making": "The film is modelled by 7 cubic, periodic and stoichiometric cells of 177 atoms, with no surface and no hydrogen of their own. A learned potential cooled each from a melt, at 30 K/ps from 1,900 to 700 K, at no pressure. Most compositions were cooled more slowly, but those like this one then tend to crystallise. 1 more of this film's cells was dropped for beginning to crystallise. r²SCAN relaxed the cells to zero pressure, though a cube keeps a shear stress of about 1 GPa, and aged them: it put a vacancy (neutral, and +2) or a proton at each O, or a hydride beside each metal atom, relaxed, undid that and relaxed again, and kept any form that was over 0.04 eV lower with no O–O or metal–metal bond. A wider search can still find lower ones. A sputtered or ALD film isn't made so, and its structure may differ.", "known_errors": "At 34 sites r²SCAN's search was repeated with twice the effort and another seed. Of their 60 forms, 49 kept their energy within 0.05 eV. Seven came out lower, by up to 0.4 eV (about 30% of r²SCAN's gap), and four higher, by up to 0.75. Forms in five compositions were relaxed again in cells eight times as large, in r²SCAN at the lower cutoff and with no new search. Some bare vacancies then gave their electrons to the band, and fell by 0.4 to 1.5 eV (30% of r²SCAN's gap or more), so the small cell can hold forms that a film wouldn't. They were all three neutral ones whose filled level lay within 0.3 eV of the conduction edge, three of 13 from there to 0.7, and seven of nine at +1 within 0.6, but none of 13 deeper forms. With electrons kept at the defect, 39 levels moved by 0.05 eV (root mean square; 4% of that gap), and 81 formation energies by 0.06, but 20 others, in which more than five atoms move over 0.5 Å, by 0.18 (15%). At the same structures, 16 r²SCAN levels differed in VASP by 0.04 eV, and 40 formation energies by 0.07 (root mean squares; 3 and 5% of the gap). From each method's conduction edge, 29 levels lay on average 0.57 eV higher in r²SCAN than in the RPA with G₀W₀'s edge, and 0.40 higher in HSE06 (19 and 14% of G₀W₀'s gap). DD-PBE0's and HISS's differed from the RPA's by 2 and 5% of it (root mean squares), though their gaps are 17% wider. Those tests were made before the hydroxyl was searched at −1. With about twice the starts its energy stayed within 0.05 eV at 17 of 24 sites, fell at six, by up to 0.3 eV (about 25% of r²SCAN's gap), and rose at one, by 0.4. A site then also starts from the whole cell's other minima, which lowered about one in eight, by a median of 0.3 eV and up to 1.2. Others may be missed by as much. In cells eight times as large, 20 forms with two electrons trapped beside one H were relaxed again too. Five of the nine whose filled level lay over r²SCAN's conduction edge or within 0.3 eV of it gave them to the band, but none of 11 deeper ones. With their electrons kept, their levels moved by 0.05 eV (root mean square; 3% of r²SCAN's gap). With the hydroxyl, 13 r²SCAN levels differed in VASP by 0.02 eV (2% of the gap), and 11 lay on average 0.57 eV over the RPA's, HSE06's 0.36 over, DD-PBE0's 0.04 under and HISS's 0.06 over (19, 12, 1 and 2% of G₀W₀'s gap). The correction for images puts its whole charge at the H, which by a model of two point charges lowers its level by about 0.02 eV.", "lab_check": "We found no measured thermodynamic level or formation energy of this defect in an amorphous film, so those and their trends with composition are unchecked. r²SCAN and HSE06 make H a shallow donor in crystalline ZnO, In₂O₃ and β-Ga₂O₃, as H or muonium is observed to be, while DD-PBE0 and HISS put its (+1/−1) level 0.3 eV under β-Ga₂O₃'s conduction edge. In dense amorphous InGaZnO₄ each method makes the lowest H⁺ stabler than the lowest H⁻ up to the conduction edge, in all eight cells, and in HSE06 no neutral atom was stable at any of 58 sites, as measured carriers and muons imply. A hydroxyl beside two trapped electrons, which was searched after that check, is stabler than the cell's lowest H⁺ at the edge in one of them in DD-PBE0 and HISS, and in none in r²SCAN or HSE06. With no bar set, H⁻'s filled level there (at the 50 or so sites where it stood out from the valence band) was on average 27% shallower in HSE06 than a measured state that grows with H but may be OH's, and 3 to 6% deeper in HISS and DD-PBE0. Five of hydrogen's harmonic wavenumbers in crystalline ZnO and In₂O₃ were 5.3% from measured ones in r²SCAN (root mean square, with the stretches' anharmonicity taken out), which just misses our bar of 5%. HSE06's gap of amorphous InGaZnO₄ is 21% under measured ones, and DD-PBE0's and HISS's are 8 to 9% over.", "cell": {"atoms": "In60 Ga6 Zn6 O105", "side_Å": 13.34, "film's_density_g/cm³": 6.57}, "site": "cell 1, site 141, an O that was chosen at random, apart from its cell's others", "cell's_gap_eV": {"r²SCAN": 1.03, "HSE06": 2.08, "DD-PBE0": 2.76, "HISS": 2.98, "HSE06, relaxed": 2.15}, "calculated_static_permittivity_in_the_correction": 14.6, "charges": [{"charge": "+1", "starting_structures": "56, of which 11 went to another place or bonding", "hydrogen_is": "a hydroxyl", "hydrogen": [{"nearest_O_Å": 0.974, "next_O_Å": 2.41, "between_those_O_Å": 2.89, "nearest_O's_metals": "In at 2.29 Å (6 O), In at 2.34 Å (6 O), In at 2.43 Å (6 O)", "Bader_charge_e": 0.57}], "from_the_chosen_site_Å": 5.51, "film's_change": {"furthest_move": "O by 0.70 Å", "move_over_0.5_Å": "1 O", "bonds_broken": "1 In–O", "bonds_made": "1 In–O"}, "atoms_within_3.5_Å_xyz": "H 0.00 0.00 0.00; O 0.12 -0.15 0.96; O 0.59 -2.00 -1.21; O 1.05 0.79 -2.04; In 0.39 -2.42 0.88; In -0.25 2.03 1.71; O -1.74 -0.32 -2.03; In 2.28 -0.73 -1.27; Ga -1.21 -2.07 -1.63; O -2.24 1.71 0.93; O 2.86 0.90 0.05; In 2.37 -0.08 1.89; O 2.48 -1.90 0.73; In 1.72 2.57 -1.06; In -3.11 0.73 -0.82; O -1.63 -2.87 0.01; O 0.23 3.33 0.18", "H's_wavenumbers_cm⁻¹": [3600, 972, 714], "formation_energy_eV": {"r²SCAN": -1.51, "HSE06": -1.34, "DD-PBE0": -1.04, "HISS": -0.94, "HSE06, relaxed": -1.29}, "of_which_the_images'_correction_in_r²SCAN_eV": 0.1, "to_add_for_a_free_energy_eV": {"for its H, against 0.05 bar of H₂": {"100 °C": 0.44, "250 °C": 0.57}}}, {"charge": "0", "searched_without": "any start from the hydroxyl beside trapped electrons, which with one electron may be a form too, and the lowest", "starting_structures": "2, of which 2 gave electrons to the conduction band", "no_form": "r²SCAN found none here, and the hybrids weren't tried."}, {"charge": "−1", "searched_as": "H⁻ on metal", "starting_structures": "45, of which 4 went to another place or bonding and 21 gave electrons to the conduction band", "hydrogen_is": "H on metal", "hydrogen": [{"nearest_O_Å": 2.609, "its_metals": "In at 1.84 Å (5 O), In at 2.12 Å (5 O)", "Bader_charge_e": -0.47}], "from_the_chosen_site_Å": 2.4, "film's_change": {"furthest_move": "O by 1.48 Å", "move_over_0.5_Å": "2 O", "bonds_broken": "2 In–O", "bonds_made": "2 In–O and 1 Ga–O"}, "atoms_within_3.5_Å_xyz": "H 0.00 0.00 0.00; In -0.07 1.50 1.06; In -1.52 -1.37 0.58; O -1.68 0.26 1.98; O -0.12 1.07 -2.40; O 2.62 -0.14 -0.22; O -0.78 -2.31 -1.06; In 2.01 -1.23 1.44; O 0.03 -2.00 1.92; In 1.94 1.23 -1.65; In -0.13 -1.05 -2.64; O 1.15 0.32 2.68; O 0.99 2.75 -0.52; O -1.72 2.45 -0.02; O -3.23 -0.61 -0.64", "H's_wavenumbers_cm⁻¹": [1430, 950, 655], "highest_filled_Kohn–Sham_level_with_over_8%_on_H,_where_near_or_over_the_valence_edge_eV": {"r²SCAN": -0.87, "HSE06": -1.72, "DD-PBE0": -2.41, "HISS": -2.58, "HSE06, relaxed": -1.78}, "formation_energy_eV": {"r²SCAN": 1.81, "HSE06": 1.68, "DD-PBE0": 1.38, "HISS": 1.32, "HSE06, relaxed": 1.65}, "of_which_the_images'_correction_in_r²SCAN_eV": 0.1, "to_add_for_a_free_energy_eV": {"for its H, against 0.05 bar of H₂": {"100 °C": 0.3}}}, {"charge": "−1", "searched_as": "a hydroxyl beside two trapped electrons", "starting_structures": "90, of which 74 gave electrons to the conduction band, 3 trapped their charge elsewhere in the film and 6 went to another place or bonding", "hydrogen_is": "a hydroxyl", "hydrogen": [{"nearest_O_Å": 0.984, "next_O_Å": 1.88, "between_those_O_Å": 2.83, "nearest_O's_metals": "In at 2.24 Å (6 O), In at 2.32 Å (3 O), In at 2.38 Å (6 O)", "Bader_charge_e": 0.57}], "trapped_electrons": {"of_the_highest_filled_level": "In with 3 O has 23% (and gains 0.71 e), Zn with 4 O has 12% (and gains 0.20 e)", "closest_of_those_metals": "In–Zn at 2.65 Å, against 3.81 in the perfect film"}, "from_the_chosen_site_Å": 3.14, "film's_change": {"furthest_move": "In by 1.18 Å", "move_over_0.5_Å": "1 In", "bonds_broken": "2 In–O"}, "atoms_within_3.5_Å_xyz": "H 0.00 0.00 0.00; O 0.65 0.69 0.27; O -1.57 -1.05 -0.02; In -0.49 0.73 2.28; In -0.01 -2.28 -0.93; In 0.15 2.42 -1.06; O 0.64 -2.41 1.14; O 1.94 -1.61 -1.36; In 2.75 0.38 -0.82; O 1.42 1.28 -2.31; O -1.72 1.65 -1.90; In -2.63 -0.31 -1.68; O -0.94 -1.29 -2.75", "H's_wavenumbers_cm⁻¹": [3372, 969, 851], "trapped_electrons'_Kohn–Sham_level_eV": {"r²SCAN": 0.26, "HSE06": -0.1, "DD-PBE0": -0.71, "HISS": -0.41, "HSE06, relaxed": -0.38}, "formation_energy_eV": {"r²SCAN": 1.29, "HSE06": 1.07, "DD-PBE0": 0.79, "HISS": 0.85, "HSE06, relaxed": 0.98}, "of_which_the_images'_correction_in_r²SCAN_eV": 0.07, "to_add_for_a_free_energy_eV": {"for its H, against 0.05 bar of H₂": {"100 °C": 0.44}}, "relaxed_at_+1,_in_r²SCAN_at_the_lower_cutoff": {"over_the_form_given_at_+1_eV": 0.7, "film's_furthest_atom_from_its_first_place_Å": 0.21}}], "level_(+1/−1)_from_the_conduction_edge_eV": {"r²SCAN": 1.4, "HSE06": 1.2, "DD-PBE0": 0.91, "HISS": 0.89, "HSE06, relaxed": 1.13}, "that_level_with_each_form_at_−1_eV": {"searched as H⁻ on metal": {"r²SCAN": 1.66, "HSE06": 1.51, "DD-PBE0": 1.21, "HISS": 1.13, "HSE06, relaxed": 1.47}, "searched as a hydroxyl beside two trapped electrons": {"r²SCAN": 1.4, "HSE06": 1.2, "DD-PBE0": 0.91, "HISS": 0.89, "HSE06, relaxed": 1.13}}, "stable_charge_at_the_conduction_edge,_before_any_hop": {"r²SCAN": "+1", "HSE06": "+1", "DD-PBE0": "+1", "HISS": "+1", "HSE06, relaxed": "+1"}, "those_methods_agree_on_it": true, "notes": ["At charge +1, it settled outside the places or the bonding that were searched, and the values are for where it went.", "In the second form at −1, in r²SCAN and HSE06, the highest filled level lies over the conduction edge or within 0.3 eV of it, so in a larger cell the band may take its electrons."], "note_on_the_runs": "A run of rough relaxations has up to four, with the time of all and the steps of the longest.", "run_times": ["rough r²SCAN relaxations of a search, in our DFT code, 33 runs (177 to 178 atoms): 66 to 664 s each on 8 vCPUs (AMD EPYC).", "relaxations with a learned potential, and not DFT, 2 runs (178 atoms): 5 to 7 s each on one shared H100.", "r²SCAN relaxation and single point, in our DFT code, 4 runs (177 to 178 atoms): 273 to 442 s each on 8 vCPUs (AMD EPYC, Intel Xeon).", "single points in HSE06, DD-PBE0, HISS, with the search for lower states, in our DFT code, 3 runs (177 to 178 atoms): 39 to 46 s each on one H200.", "HSE06 relaxation and single point, in our DFT code, 3 runs (177 to 178 atoms): 21 to 26 s each on one H200.", "r²SCAN force constants by finite differences, in our DFT code, 3 runs (178 atoms): 321 to 1,787 s each on 8 vCPUs (AMD EPYC, Intel Xeon).", "the molecule H₂ in each method, in our DFT code (2 atoms): 65 s on one H200.", "rough r²SCAN relaxations of a search, in our DFT code, 25 runs (177 to 178 atoms): 140 to 2,579 s each on 4 vCPUs (AMD EPYC, Intel Xeon).", "single points in HSE06, DD-PBE0, HISS, with the search for lower states, in our DFT code (178 atoms): 79 s on one H100.", "HSE06 relaxation and single point, in our DFT code (178 atoms): 27 s on one H100.", "r²SCAN relaxation and single point, in our DFT code (177 atoms): 14 s on one H200.", "single points in r²SCAN, HSE06, DD-PBE0, HISS, with the search for lower states, in our DFT code (177 atoms): 138 s on one H200.", "single points in HSE06, with the search for lower states, in our DFT code (177 atoms): 45 s on one H200."]}